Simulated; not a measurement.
{"formula": "TlNiS", "space_group": "P2_1/c", "property": "Bader charges", "method": {"name": "r²SCAN+rVV10, with Bader's analysis of the density", "program": "our DFT code", "known_error": "In our tests on over 100 crystals, our DFT code's and VASP's mean charges of an element differed by 0.01 e in the median, and by about 0.3 e at most, in perchlorates, where our DFT code's match a calculation with all the electrons."}, "notes": ["A Bader charge is not an oxidation state: in a salt it's usually smaller, and in an alloy it also counts how the atoms share the space.", "Our own script averages the atoms' charges, and gives any maximum of the density on a bond between two like atoms of a non-metal or metalloid to those atoms.", "Electrons between the atoms, as in an electride, count as an atom's unless the density has a maximum there.", "The values leave out spin–orbit coupling."], "caution": "The crystal's structure or ground state is in some doubt; see the notes after the results.", "values": {"mean_charges_e": {"Tl": 0.47, "Ni": 0.32, "S": -0.79}, "mean_basin_volumes_Å3": {"Tl": 27.2, "Ni": 12.7, "S": 21.8}}, "structure": {"cell": {"a": 6.108, "b": 6.221, "c": 7.49, "beta": 119.95}, "sites": [["Tl", "4e", 0.1428, 0.0935, 0.3634], ["Ni", "4e", 0.4605, 0.6475, 0.3868], ["S", "4e", 0.3649, 0.6485, 0.6292]], "relaxed_in": "r²SCAN+rVV10", "starting_structure": "a calculated one from the Alexandria database"}, "ground_state": {"method": "r²SCAN+rVV10", "program": "our DFT code", "energy_above_hull_meV_per_atom": 52, "magnetic_order": "none"}, "notes_on_the_results": {"notes": ["The remaining notes are on the crystal's structure and ground state.", "The crystal's strongest bonds, judged by their lengths, formed layers before its relaxation, and now form a three-dimensional network.", "The ground state's bands, in r²SCAN+rVV10, touch or overlap only slightly, and that functional can close a real gap."]}, "run_times": {"this_property": ["Our DFT code, r²SCAN+rVV10 single point with Bader charges (12 atoms, 336 k-points): 11 s on 16 vCPUs (AMD EPYC)."]}}